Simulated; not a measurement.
{"material": "amorphous As₄₅Se₅₅", "nominal_atomic_percent": {"As": 45.0, "Se": 55.0}, "how_its_cells_were_made": "A learned potential (a NEP) cooled 6 melts of about 100 atoms (starting temperature 1200 K) at 0.7 K/ps, under 0.3 GPa, and another, PET-MAD, annealed them. VASP, in r²SCAN+rVV10 without spin, then relaxed each glass's atoms and volume at 0 K. The melts were cooled under a load, which was chosen to bring six trial glasses near their measured densities. So fast a quench leaves more disorder than a real glass has, and the composition may really crystallise or unmix.", "cell": "Number 1 of 6. One cell's values scatter about the glass's.", "atoms_in_the_cell": {"As": 44, "Se": 54}, "structure": {"method": "A learned potential's quench, last relaxed in r²SCAN+rVV10 by our DFT code.", "cubic_cell_side_angstrom": 14.158, "positions_angstrom": {"As": [[5.93, 0.57, 11.83], [10.37, 1.25, 11.38], [0.07, 8.39, 10.44], [8.51, 2.79, 12.21], [11.02, 7.68, 14.04], [14.08, 1.76, 11.35], [6.61, 11.58, 5.06], [1.48, 1.77, 5.0], [3.24, 7.85, 12.94], [7.48, 1.1, 13.71], [2.5, 2.53, 1.89], [3.48, 12.09, 7.35], [11.05, 9.51, 11.08], [1.33, 4.26, 12.87], [6.2, 12.85, 1.68], [0.66, 13.03, 13.84], [4.16, 4.94, 9.92], [11.79, 11.33, 4.93], [10.22, 11.03, 8.11], [5.98, 2.81, 0.62], [10.87, 2.83, 7.93], [1.22, 12.02, 4.4], [5.37, 6.73, 5.27], [8.62, 5.74, 7.76], [11.43, 7.57, 3.46], [9.67, 12.37, 4.1], [10.13, 6.69, 10.78], [10.12, 11.84, 1.7], [7.69, 4.18, 1.8], [12.71, 4.25, 4.66], [9.56, 2.64, 5.76], [0.69, 8.51, 3.24], [2.15, 3.99, 7.47], [3.01, 13.99, 13.67], [13.92, 4.1, 8.14], [3.38, 0.12, 4.76], [6.78, 11.76, 9.3], [0.08, 11.37, 8.04], [9.38, 1.21, 2.46], [3.99, 8.03, 2.36], [0.77, 12.5, 11.35], [7.75, 8.73, 6.89], [5.11, 3.19, 4.53], [3.92, 10.56, 10.93]], "Se": [[5.08, 5.93, 2.99], [5.51, 4.6, 6.39], [7.68, 7.27, 4.92], [1.85, 7.22, 1.52], [3.56, 5.03, 12.32], [5.59, 9.91, 6.47], [0.52, 1.49, 2.76], [10.36, 11.71, 10.41], [13.19, 12.88, 3.79], [6.74, 2.47, 10.58], [4.67, 8.24, 11.01], [8.36, 12.48, 7.58], [12.93, 5.79, 2.8], [9.64, 7.5, 1.85], [14.13, 6.06, 12.94], [10.29, 7.34, 7.87], [10.36, 4.76, 4.99], [5.12, 11.27, 3.19], [13.88, 1.05, 13.71], [0.64, 10.27, 5.95], [5.1, 8.27, 0.25], [11.87, 12.56, 7.07], [2.51, 6.12, 8.57], [6.67, 7.17, 8.37], [2.79, 13.9, 11.27], [8.93, 4.81, 10.01], [10.96, 1.29, 4.34], [13.12, 9.15, 8.44], [13.23, 13.89, 10.41], [13.2, 9.78, 12.13], [13.76, 5.71, 6.29], [1.76, 10.55, 2.54], [4.1, 0.84, 2.55], [10.79, 14.04, 1.06], [1.8, 13.73, 7.52], [12.01, 3.02, 11.29], [4.96, 1.4, 6.07], [13.04, 2.07, 7.17], [5.09, 13.33, 8.67], [12.85, 6.39, 10.65], [8.53, 10.27, 4.31], [2.58, 10.3, 8.85], [7.93, 11.46, 0.73], [2.64, 3.74, 4.09], [3.26, 2.82, 9.28], [7.53, 13.01, 11.27], [9.85, 0.97, 9.02], [9.97, 5.77, 13.01], [9.73, 9.49, 13.09], [9.82, 3.16, 1.12], [12.76, 9.22, 2.29], [2.34, 10.24, 12.67], [6.68, 4.91, 13.94], [4.59, 12.12, 14.12]]}}, "density": {"method": "The volume that VASP's r²SCAN+rVV10 gave after the learned potential's quench.", "known_error": "It was about 4% under the measured density in 32 chalcogenide glasses and films.", "g_per_cm3": 4.42}, "thermal_conductivity": {"method": "Calculated by the harmonic theory of Allen and Feldman, in r²SCAN+rVV10 without spin, by our plane-wave PAW DFT code. That relaxed the cell's atoms again at its volume, to 0.003 eV/Å, and found its force constants by perturbation theory, at 300 eV and Γ. They were interpolated to 4×4×4 wavevectors, with the long-ranged forces of the Born charges. A mode's diffusivity sums its couplings to the others by the heat flux, and we gave that sum's delta function a Gaussian's standard deviation of 0.4 meV, which is four spacings of the lower half of the modes. The modes have Bose–Einstein statistics, and the structure is frozen at every temperature. Anharmonicity, the long free paths of sound waves, any electrons' heat and a film's interfaces are left out.", "known_error": "It usually reads low, and it failed its check on changes. For about 35 chalcogenide glasses and films at room temperature, it gave a median of about 0.75 of the measured value, and 0.6 to 1.15 for eight in ten. Most bulk selenides read about 0.7, as did Ge₂Sb₂Te₅, the best-measured film, while one laboratory's films and two Te-rich glasses mostly read high. It followed the changes among bulk Ge–Ga–Se glasses, but among like tellurides it did worse than assuming none. Other temperatures are unchecked, and many such glasses soften or crystallise below 600 K.", "at_300_k_w_per_m_k": 0.164, "along_x_y_and_z_at_300_k_w_per_m_k": [0.163, 0.155, 0.173], "by_temperature_w_per_m_k": {"100 K": 0.145, "150 K": 0.155, "200 K": 0.16, "250 K": 0.162, "300 K": 0.164, "400 K": 0.165, "500 K": 0.166, "600 K": 0.166}}, "dielectric_response": {"method": "Perturbation theory in r²SCAN+rVV10 by our DFT code, on one shifted k-point, with the ions' part from the harmonic modes at Γ. One soft mode can dominate that part in a cell.", "known_error": "These weren't checked against measurements, and defect levels in a quenched cell's gap can inflate them. In 99 chalcogenide cells the electronic constant was a median 6% above that of a method in VASP, and the static one 9%.", "electronic_dielectric_constant": 8.88, "static_dielectric_constant": 16.0, "mean_born_charges_e": {"As": 1.58, "Se": -1.29}}, "run_times": ["r²SCAN+rVV10 relaxation, perturbation theory with a field and Allen–Feldman sums in our DFT code (98 atoms): 1,156 s on 16 vCPUs (AMD EPYC)."]}